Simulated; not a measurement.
{"formula": "Sr2PdAu3Sn4", "space_group": "P-4m2", "property": "Mössbauer parameters", "of": {"nucleus": "197Au"}, "method": {"name": "r²SCAN", "program": "dft", "known_error": "Those of linear gold(I) were 11 to 38% too small, and those of square-planar gold(III) up to 1.9 mm/s off, most of all where the measured one is near zero."}, "notes": ["Spin–orbit coupling is left out, which can move the gradients at and beside Au and Sn. In our tests it moved some heavy elements' by next to nothing, and Bi's in Bi₂Se₃ by over half.", "The line was fitted to shifts from −1.47 to +2.45 mm/s, so one outside that range may be further off."], "caution": "Some of these results are doubtful; see the notes after them.", "structure": {"cell": {"a": 4.694, "c": 11.203}, "sites": [["Sr", "2g", 0, 0.5, 0.2396], ["Pd", "1a", 0, 0, 0], ["Au", "1b", 0.5, 0.5, 0], ["Au", "2g", 0, 0.5, 0.6389], ["Sn", "1c", 0.5, 0.5, 0.5], ["Sn", "1d", 0, 0, 0.5], ["Sn", "2g", 0, 0.5, 0.879]], "relaxed_in": "r²SCAN", "starting_structure": "a calculated one from the Alexandria database"}, "values": {"sites": {"Au1": {"isomer_shift_mm_per_s": null, "quadrupole_splitting_mm_per_s": 0.08}, "Au2": {"isomer_shift_mm_per_s": null, "quadrupole_splitting_mm_per_s": -0.4, "Vzz_1e21_V_per_m2": -3.81, "asymmetry": 0.06, "Vzz_axis": "along c (towards a neighbouring Sn)"}}}, "ground_state": {"method": "r²SCAN", "program": "dft", "energy_above_hull_meV_per_atom": 15, "magnetic_order": "none"}, "notes_on_the_results": {"notes": ["The parameters are for atoms at rest. Velocities are for the γ ray of 77.3 keV. The splitting has the sign of eQVzz, for the ground level's tabulated quadrupole moment Q of +547 mb (Stone, IAEA, INDC(NDS)-0833, 2021). A site's number counts its element's sites in the structure's order.", "At Au1 the isomer shift comes out as +2.94 mm/s.", "At Au1, a coarser mesh of k-points changes the quadrupole splitting by 0.05 mm/s.", "So its gradient, in 10²¹ V/m², isn't given as a value: Vzz = +0.75 along c and η = 0.", "At Au2 the isomer shift comes out as +3.50 mm/s.", "By Löwdin's projections in the DFT code, Au1's d orbitals hold 9.63 electrons, and dxy + dx²−y² − (dxz + dyz)/2 − dz² is 0.00, with z along the axis of Vzz; Au2's d orbitals hold 9.62 electrons, and dxy + dx²−y² − (dxz + dyz)/2 − dz² is 0.00, with z along the axis of Vzz. These counts move charge from anions to cations, so they compare only between sites with like neighbours, and to about 0.03 electron. A positive imbalance makes Vzz more positive, but uneven p orbitals, which aren't counted, often outweigh it.", "The isomer shift is against a source in Pt, from the density at the nucleus by a straight line that is fitted to the measured shifts of 12 sites. It misses those by nearly a fifth of their range, so the shift isn't given as a value."]}, "run_times": {"this_property": ["r²SCAN single point with electric field gradients (10 atoms, 1,620 k-points): 3.7 min on 4 vCPUs (Intel Xeon).", "r²SCAN single point with electric field gradients on a coarser k-mesh as a check (10 atoms, 768 k-points): 2.7 min on 4 vCPUs (Intel Xeon).", "r²SCAN single point (10 atoms, 384 k-points): 47 s on 4 vCPUs (AMD EPYC).", "Together these used 29 vCPU-minutes."]}}